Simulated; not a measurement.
{"formula": "Ce5AgSn3", "space_group": "P6_3/mcm", "property": "magnetic ground state among collinear orders", "method": {"name": "r²SCAN", "program": "dft", "known_error": "On compounds of Ce, Yb and the actinides in our tests, it told rightly whether a magnet has a net moment or is an antiferromagnet in 29 of 41, and gave moments to 30 of 43 that have no magnetic order. Its competing phases and elements may have used any of our builds. Put on one zero, their energies agreed within 0.13 meV per atom in nine of ten, but about one magnetic run in fifty ended in another state."}, "notes": ["The moments are spins alone, and a site's is that within a sphere whose radius is about 0.4 of its atom's shortest bond.", "A label such as Ce1 counts that element's sites, in the structure's order.", "The values with spin–orbit coupling rest on a further run, with no atom moved and the spins started along c. All the others leave it out. A small change in Ce's spin doesn't show that the coupling matters little.", "The polarisation is averaged over about 0.1 eV.", "r²SCAN leaves the 4f electron of trivalent Ce at the Fermi level, which can make an insulator a metal. A partly filled 4f shell has several states in r²SCAN, and a calculation can end in one that is up to 0.1 eV per atom above the lowest.", "r²SCAN can give a metal moments that are too large, or that the real one lacks, and can choose the wrong order.", "The moment on Ce is the spin alone, without the orbital moment, which opposes the spin and is usually larger."], "caution": "Some of these results are doubtful; see the notes after them.", "values": {"magnetic_order": "ferromagnetic", "kind_of_order_is_decided_in_this_method": true, "net_moment_μB_per_formula_unit": 7.04, "magnetisation_T": 0.31, "site_moments_μB": {"Ce1": 1.35, "Ce2": 1.08, "Sn": -0.11}, "spin_polarisation_at_fermi_level_percent": 88, "with_spin_orbit": {"sizes_of_spin_moments_μB": {"Ce": {"from": 1.06, "to": 1.34}}, "net_spin_moment_μB_per_formula_unit": 6.95}, "without_it_on_the_same_k_points": {"sizes_of_spin_moments_μB": {"Ce": {"from": 1.07, "to": 1.35}}, "net_spin_moment_μB_per_formula_unit": 6.99}, "list_of_orders": [{"order": "parallel spins", "energy_meV_per_magnetic_atom": 0}, {"order": "spins opposed in none of the Ce1–Ce1 pairs at 3.31 Å, 1/3 of the Ce1–Ce2 pairs at 3.86 Å and 1/3 of the Ce2–Ce2 pairs at 4.29 Å", "energy_meV_per_magnetic_atom": 9.0}, {"order": "spins opposed in none of the Ce1–Ce1 pairs at 3.31 Å, all of the Ce1–Ce2 pairs at 3.86 Å and none of the Ce2–Ce2 pairs at 4.29 Å", "energy_meV_per_magnetic_atom": 30}, {"order": "spins opposed in all of the Ce1–Ce1 pairs at 3.31 Å, half of the Ce1–Ce2 pairs at 3.86 Å and all of the Ce2–Ce2 pairs at 4.29 Å", "energy_meV_per_magnetic_atom": 93}]}, "structure": {"cell": {"a": 9.652, "c": 6.619}, "sites": [["Ce", "4d", "1/3", "2/3", 0], ["Ce", "6g", 0.2831, 0, 0.25], ["Ag", "2b", 0, 0, 0], ["Sn", "6g", 0.6283, 0, 0.25]], "relaxed_in": "r²SCAN", "starting_structure": "a calculated one from the Materials Project"}, "ground_state": {"method": "r²SCAN", "program": "dft", "energy_above_hull_meV_per_atom": 14}, "notes_on_the_results": {"notes": ["By their coarse meshes of k-points, the list's energies can be several meV off.", "This is the lowest state found from 11 collinear starts. The list's distances and energies, per Ce, are from rougher runs with fewer k-points, on the structure relaxed from parallel spins. The list leaves out further states, from +31 up."]}}